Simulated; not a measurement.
{"film": "amorphous Ta₂O₅", "guest": "W", "charge": "0", "method": "Plane-wave PAW DFT in our DFT code, at Γ, in fixed periodic cells with one added atom of the guest. Many starts were proposed by a learned potential, and r²SCAN found every structure here, with a cutoff of 330 eV, coarse grids and a held total spin. Energies are single points at those structures, with a free spin and the program's search for lower electronic states, in r²SCAN, r²SCAN+rVV10 and PBEsol at 570 eV, and in HSE06 and DD-PBE0 at 510 eV. (The cutoffs are smooth, and the program's warnings quote their upper ends, 10% higher.) Another method may prefer another site, spin or path than r²SCAN's. DD-PBE0 is PBE0 with 1/ε∞ of exact exchange, here 0.23. A full shell with a wide gap was tested for a magnetic state only in r²SCAN. There is no spin–orbit coupling, and no thermal or zero-point term. A cell's highest filled and lowest empty Kohn–Sham levels are given where they lie at the guest, shifted for its images, which can put them outside the gap.", "cells": "The film is modelled by 6 periodic cells, with no surface, which were chosen from 8 for a low energy and a wide gap. First the learned potential PET-MAD-S 1.6 quenched them from the melt at a median rate of about 70 K/ps, with springs to keep hot anions from pairing. r²SCAN, in an earlier build of our DFT code, then aged each by keeping whichever of over 100 local disturbances lowered it, and r²SCAN+rVV10 relaxed it to zero stress. This record uses 3 of them.", "check_against_measurements": "This film and charge haven't been checked. In the method's main check, which it missed, singly charged ions' barriers in SiO₂ and As₂Se₃ were about a quarter too low. Six looser comparisons were from 56% too low to 31% too high, and four disputed or doubtful measurements were missed by factors of 2 to 9.", "known_errors": "Cells' barriers scatter by a median 21% of their mean. A missed chain leaves a barrier too high, and a missed site too low. Searched twice as hard from another seed, 11 barriers under 2.8 eV moved by a mean of 7% (37% at worst). Higher ones are usually too high: 11 moved by a mean of 12% (39% at worst), mostly downwards. The RPA, at r²SCAN's structures, differed from 113 full shells' barriers by a mean of 4%, and VASP's r²SCAN from 14 barriers by 1%. In cells four times as large, 9 barriers at charge +1 moved by a mean of 1.4%, and 3 other saddles weren't found again. Real films have rarer and deeper traps, and other defects, than a few small cells do.", "film_alone": {"atoms_in_a_cell": {"O": 75, "Ta": 30}, "density_g_per_cm3": 7.82, "r²SCAN_permittivity_at_Γ_as_a_median_of_three_cells": {"static": 22.33, "optical": 4.35}, "gap_at_Γ_eV": {"r²SCAN": 3.74, "r²SCAN+rVV10": 3.73, "PBEsol": 3.27, "HSE06": 4.81, "DD-PBE0": 5.39}}, "definitions": "A cell's barrier is the highest top on the lowest chain of hops found that takes the guest from its lowest site to a site at least 10 Å away, and counts from the lowest site. The search, in r²SCAN, pulled the guest from the low sites in many directions, ran elastic bands between some of them, converged the saddles that mattered, and relaxed to both sides of each. The other methods were run only at the first site and r²SCAN's one or two highest tops, so they can miss their own highest. It's that atom's own barrier, with no field and no other defect. The charge is the whole cell's, and the barrier has no correction for its images. The film's strain energy is that of its atoms as they stand, with the guest taken away, over the untouched film. Its lasting change compares the last site with the first, each emptied and relaxed. Two of the film's atoms count as bonded up to 0.33 Å over their covalent radii's sum, unless both are Si, Ge, B or P and they share two or more N, O or C neighbours. A bond is listed as broken or made only if their distance also changes by over 0.5 Å, and a metal's contacts with metals, Si or Ge aren't listed.", "this_charge's_mean_energy_over_the_stablest_at_mid-gap_eV": {"r²SCAN": 5.76, "HSE06": 6.97}, "mean_barrier_eV": {"r²SCAN": 2.62, "r²SCAN+rVV10": 2.64, "PBEsol": 2.58, "HSE06": 2.67, "DD-PBE0": 2.69}, "methods_spread_percent_of_r²SCAN's": 4, "methods_agree_on_the_cells'_order": true, "rates": {"about": "log₁₀ of the rate a second of such a move, from each method's mean barrier, with an assumed prefactor of 10¹³ a second, no field, and the film and the charge unchanged. An error of 0.2 eV is 1.5 powers of ten at 400 °C.", "100 °C": {"r²SCAN": -22.4, "r²SCAN+rVV10": -22.7, "PBEsol": -21.8, "HSE06": -23.1, "DD-PBE0": -23.3, "r²SCAN's_slowest_and_fastest_cells": [-31.4, -17.1]}, "400 °C": {"r²SCAN": -6.6, "r²SCAN+rVV10": -6.8, "PBEsol": -6.3, "HSE06": -7.0, "DD-PBE0": -7.1, "r²SCAN's_slowest_and_fastest_cells": [-11.6, -3.7]}}, "by_cell": {"cell 1": {"search": "18 paths that a learned potential proposed, 874 pulls and 35 bands met 399 sites and 107 converged saddles, in 34,678 force calls, of which the last 9,495 gained little or nothing. It had gone on from a lower site that was found after it first ended.", "barrier_eV": {"r²SCAN": 3.29, "r²SCAN+rVV10": 3.33, "PBEsol": 3.42, "HSE06": 3.25, "DD-PBE0": 3.24}, "r²SCAN": {"lowest_site": {"film's_bonds_changed": {"broken": {"Ta–O": 6}, "made": {"Ta–O": 8}}, "neighbours_Å": "O 1.98, O 2.03, O 2.07, O 2.12, O 2.19, Ta 2.48", "guest's_Bader_charge_e": 1.55, "cell's_moment_μB": 0, "highest_filled_level": {"over_the_film's_valence_edge_eV": 3.06, "share_on_the_guest": 0.38}, "film's_strain_energy_eV": 4.4, "atoms_within_3.6_Å_of_the_guest_xyz": "O 1.18 -1.57 -0.31; O -1.24 -1.20 -1.06; O 1.63 1.28 0.15; O 0.11 0.10 2.12; O -1.30 1.68 0.52; Ta -2.38 0.36 -0.57; Ta 1.16 1.89 -1.70; O -1.00 -2.25 1.53; O -0.15 3.12 -1.18; Ta -1.94 -2.89 0.02; Ta -1.03 -1.26 3.20"}, "highest_top": {"distance_from_the_lowest_site_Å": 1.5, "film's_bonds_changed_since_then": {"broken": {"Ta–O": 6}, "made": {"Ta–O": 3}}, "neighbours_Å": "O 1.84, O 2.02, O 2.02, Ta 2.61, O 2.71, O 2.73", "guest's_Bader_charge_e": 1.38, "cell's_moment_μB": 0, "highest_filled_level": {"over_the_film's_valence_edge_eV": 2.46, "share_on_the_guest": 0.54}, "film's_strain_energy_eV": 6.58, "atoms_within_3.6_Å_of_the_guest_xyz": "O 1.08 -0.20 -1.48; O -1.57 -0.90 0.89; O -0.48 1.26 1.50; Ta 0.18 2.03 -1.63; O 1.69 2.07 -0.47; O 1.14 -2.46 0.27; Ta 0.82 -2.16 -1.60; O -1.83 1.84 -1.52; Ta -2.36 -1.71 -0.76; O 0.00 -0.88 3.07; Ta -1.88 0.08 2.60; O -1.07 -2.93 -1.67; O -2.67 -0.55 -2.35"}, "hops": [{"top_eV": 3.29, "neighbours_at_the_top_Å": "O 1.84, O 2.02, O 2.02, Ta 2.61, O 2.71, O 2.73", "next_site_eV": 1.89, "neighbours_there_Å": "O 1.97, O 1.99, O 2.06, O 2.16, O 2.27, Ta 2.54", "guest_moves_Å": 2.5, "film's_largest_move_Å": 2.5, "lesser_sites_passed": 4}, {"top_eV": 2.62, "neighbours_at_the_top_Å": "O 1.89, O 1.97, O 2.00, O 2.29, Ta 2.60", "next_site_eV": 2.03, "neighbours_there_Å": "O 2.08, O 2.12, O 2.12, O 2.17, O 2.25, Ta 2.56, Ta 2.58", "guest_moves_Å": 2.1, "film's_largest_move_Å": 1.3, "lesser_sites_passed": 4}, {"top_eV": 3.22, "neighbours_at_the_top_Å": "O 1.92, O 1.96, O 2.07, O 2.14, O 2.38, Ta 2.56", "next_site_eV": 1.49, "neighbours_there_Å": "O 1.90, O 2.10, O 2.12, O 2.18, O 2.20, Ta 2.62, O 2.71", "guest_moves_Å": 2.8, "film's_largest_move_Å": 1.0, "lesser_sites_passed": 2}, {"top_eV": 3.09, "neighbours_at_the_top_Å": "O 2.06, O 2.12, O 2.13, O 2.15, O 2.30, O 2.58", "next_site_eV": 2.18, "neighbours_there_Å": "O 1.96, O 2.01, O 2.09, O 2.10", "guest_moves_Å": 2.9, "film's_largest_move_Å": 1.0, "lesser_sites_passed": 6}, {"top_eV": 2.51, "neighbours_at_the_top_Å": "O 1.94, O 1.99, O 2.06", "next_site_eV": 1.76, "neighbours_there_Å": "O 1.94, O 1.96, O 2.08, O 2.43, O 2.82, Ta 2.91", "guest_moves_Å": 1.6, "film's_largest_move_Å": 0.9, "lesser_sites_passed": 2}, {"top_eV": 2.35, "neighbours_at_the_top_Å": "O 1.93, O 2.05, O 2.09, O 2.10, O 2.30", "next_site_eV": 1.48, "neighbours_there_Å": "O 1.83, O 1.98, O 2.03, O 2.04, Ta 2.50", "guest_moves_Å": 0.5, "film's_largest_move_Å": 1.9, "lesser_sites_passed": 2}], "film's_bonds_changed_at_the_end": {"broken": {"Ta–O": 9}, "made": {"Ta–O": 7}}, "lasting_change_in_the_film_eV": -0.23}}, "cell 2": {"search": "361 pulls and 17 bands met 245 sites and 29 converged saddles, in 15,222 force calls, of which the last 4,483 gained little or nothing.", "barrier_eV": {"r²SCAN": 2.23, "r²SCAN+rVV10": 2.23, "PBEsol": 2.11, "HSE06": 2.38, "DD-PBE0": 2.44}, "r²SCAN": {"lowest_site": {"film's_bonds_changed": {"broken": {"Ta–O": 2}, "made": {"Ta–O": 3}}, "neighbours_Å": "O 1.92, O 2.06, O 2.10, O 2.17, O 2.27, O 2.40, Ta 2.59", "guest's_Bader_charge_e": 1.54, "cell's_moment_μB": 0, "highest_filled_level": {"over_the_film's_valence_edge_eV": 2.54, "share_on_the_guest": 0.33}, "film's_strain_energy_eV": 7.24, "atoms_within_3.6_Å_of_the_guest_xyz": "O -1.51 -1.15 -0.29; O 0.83 -1.82 0.50; O -1.13 1.74 -0.31; O 2.15 0.15 -0.26; O 0.43 1.44 1.70; O -0.92 -0.87 2.04; Ta 0.27 1.71 -1.93; Ta -1.01 -1.22 -2.21; Ta 2.20 -1.71 -1.01; O 1.33 2.66 -0.56; Ta -1.01 1.02 2.86; O 0.07 0.33 -3.30; O 0.70 -2.29 -2.36; Ta 0.46 -2.66 2.23; Ta -2.52 -2.01 1.57"}, "highest_top": {"distance_from_the_lowest_site_Å": 9.3, "film's_bonds_changed_since_then": {"broken": {"Ta–O": 4}, "made": {"Ta–O": 2}}, "neighbours_Å": "O 2.03, O 2.10, O 2.11, O 2.13, O 2.21, Ta 3.21", "guest's_Bader_charge_e": 1.4, "cell's_moment_μB": 0, "highest_filled_level": {"over_the_film's_valence_edge_eV": 2.77, "share_on_the_guest": 0.41}, "film's_strain_energy_eV": 5.45, "atoms_within_3.6_Å_of_the_guest_xyz": "O -1.13 1.41 0.93; O 0.58 -1.80 0.92; O 1.57 0.98 1.02; O -1.74 -1.09 -0.58; O 1.33 -0.87 -1.54; Ta 2.51 0.66 -0.75; Ta -2.68 0.19 0.74; O -1.83 -1.20 1.95; Ta -1.43 -0.99 -2.52; O -1.81 1.31 -2.21; Ta 0.07 1.65 -2.76; O 1.80 1.92 -2.05; O 3.21 -1.00 0.22; Ta -0.96 -2.81 1.78"}, "hops": [{"top_eV": 1.85, "neighbours_at_the_top_Å": "O 2.09, O 2.09, O 2.10, O 2.11, O 2.13, Ta 2.53, Ta 2.57, O 2.66", "next_site_eV": 0.73, "neighbours_there_Å": "O 2.07, O 2.08, O 2.09, O 2.16, O 2.36, O 2.37, Ta 2.57", "guest_moves_Å": 2.2, "film's_largest_move_Å": 1.1, "lesser_sites_passed": 3}, {"top_eV": 2.14, "neighbours_at_the_top_Å": "O 2.04, O 2.08, O 2.10, O 2.15, O 2.36, O 2.72", "next_site_eV": 1.16, "neighbours_there_Å": "O 1.96, O 2.12, O 2.13, O 2.15, O 2.17, Ta 2.66", "guest_moves_Å": 1.3, "film's_largest_move_Å": 0.8}, {"top_eV": 2.23, "neighbours_at_the_top_Å": "O 1.98, O 2.02, O 2.10, O 2.13, O 2.13, O 2.15", "next_site_eV": 0.87, "neighbours_there_Å": "O 2.01, O 2.07, O 2.07, O 2.08, O 2.11, Ta 2.60, O 2.73", "guest_moves_Å": 2.9, "film's_largest_move_Å": 1.0, "lesser_sites_passed": 4}, {"top_eV": 1.79, "neighbours_at_the_top_Å": "O 1.98, O 2.00, O 2.13, O 2.32, O 2.41, O 2.47", "next_site_eV": 0.25, "neighbours_there_Å": "O 2.08, O 2.09, O 2.10, O 2.15, O 2.21, O 2.21, Ta 2.66", "guest_moves_Å": 1.9, "film's_largest_move_Å": 1.0, "lesser_sites_passed": 3}, {"top_eV": 2.19, "top_is": "the highest point of a pull or a band, as no saddle converged", "neighbours_at_the_top_Å": "O 1.97, O 2.04, O 2.21, O 2.27, O 2.33", "next_site_eV": 1.06, "neighbours_there_Å": "O 2.12, O 2.16, O 2.18, O 2.18, O 2.21, O 2.41, Ta 2.55", "guest_moves_Å": 5.5, "film's_largest_move_Å": 0.5, "lesser_sites_passed": 11}, {"top_eV": 2.23, "neighbours_at_the_top_Å": "O 2.03, O 2.10, O 2.11, O 2.13, O 2.21, Ta 3.21", "next_site_eV": 1.29, "neighbours_there_Å": "O 1.96, O 2.00, O 2.08, O 2.15", "guest_moves_Å": 2.0, "film's_largest_move_Å": 0.6, "lesser_sites_passed": 3}], "film's_bonds_changed_at_the_end": {"broken": {"Ta–O": 3}, "made": {"Ta–O": 3}}, "lasting_change_in_the_film_eV": -1.33}}, "cell 3": {"search": "6 paths that a learned potential proposed, 712 pulls and 38 bands met 327 sites and 71 converged saddles, in 30,650 force calls, of which the last 6,537 gained little or nothing.", "barrier_eV": {"r²SCAN": 2.35, "r²SCAN+rVV10": 2.35, "PBEsol": 2.2, "HSE06": 2.37, "DD-PBE0": 2.39}, "r²SCAN": {"lowest_site": {"film's_bonds_changed": {"broken": {"Ta–O": 5}, "made": {"Ta–O": 4}}, "neighbours_Å": "O 1.95, O 1.96, O 2.05, O 2.17, Ta 2.59, O 2.74", "guest's_Bader_charge_e": 1.4, "cell's_moment_μB": 0, "highest_filled_level": {"over_the_film's_valence_edge_eV": 1.85, "share_on_the_guest": 0.29}, "lowest_empty_level": {"over_the_film's_valence_edge_eV": 3.63, "share_on_the_guest": 0.32}, "film's_strain_energy_eV": 11.26, "atoms_within_3.6_Å_of_the_guest_xyz": "O 0.29 1.01 -1.64; O -1.09 -0.09 1.62; O -0.46 -1.60 -1.19; O -0.05 2.02 0.77; Ta 2.32 -0.82 0.79; O -2.38 0.68 -1.16; Ta 2.26 0.89 -1.89; Ta 1.84 2.05 1.54; O 1.80 -0.82 -2.65; Ta 1.41 -2.44 -1.73; Ta -1.48 1.98 2.26; Ta -1.61 1.01 -2.97; O -0.88 -2.59 2.26; O 2.59 -2.45 -0.27; O 2.59 2.47 -0.23"}, "highest_top": {"distance_from_the_lowest_site_Å": 3.1, "film's_bonds_changed_since_then": {"broken": {"Ta–O": 4}, "made": {"Ta–O": 6}}, "neighbours_Å": "O 2.03, O 2.07, O 2.08, O 2.13, O 2.51, Ta 2.51, Ta 2.52", "guest's_Bader_charge_e": 1.39, "cell's_moment_μB": 0, "highest_filled_level": {"over_the_film's_valence_edge_eV": 2.96, "share_on_the_guest": 0.39}, "film's_strain_energy_eV": 5.2, "atoms_within_3.6_Å_of_the_guest_xyz": "O 1.73 -0.96 -0.43; O -2.03 0.21 0.39; O -0.10 2.04 -0.42; O -0.29 -1.61 1.37; O 0.73 0.65 -2.31; Ta 0.59 -1.29 -2.07; Ta -1.76 -1.80 0.12; O -1.05 0.89 2.79; O -0.88 -2.56 -1.60; O 1.73 -0.51 2.89; Ta 0.66 2.57 -2.24"}, "hops": [{"top_eV": 2.14, "neighbours_at_the_top_Å": "O 2.01, O 2.06, O 2.11, O 2.21, O 2.57, Ta 2.61, O 2.62", "next_site_eV": 0.7, "neighbours_there_Å": "O 2.05, O 2.13, O 2.20, O 2.20, O 2.23, O 2.27, Ta 2.54", "guest_moves_Å": 3.0, "film's_largest_move_Å": 1.9, "lesser_sites_passed": 4}, {"top_eV": 2.35, "neighbours_at_the_top_Å": "O 2.03, O 2.07, O 2.08, O 2.13, O 2.51, Ta 2.51, Ta 2.52", "next_site_eV": 0.9, "neighbours_there_Å": "O 1.95, O 2.02, O 2.06, O 2.15, O 2.26", "guest_moves_Å": 3.2, "film's_largest_move_Å": 1.3, "lesser_sites_passed": 8}, {"top_eV": 2.22, "top_is": "the highest point of a pull or a band, as no saddle converged", "neighbours_at_the_top_Å": "O 1.83, O 1.93, O 1.96, O 2.38, Ta 2.75", "next_site_eV": 1.6, "neighbours_there_Å": "O 1.83, O 1.90, O 1.91, Ta 2.54, O 2.74", "guest_moves_Å": 2.6, "film's_largest_move_Å": 1.8, "lesser_sites_passed": 2}, {"top_eV": 2.28, "neighbours_at_the_top_Å": "O 1.85, O 1.97, O 2.04, O 2.28, Ta 3.05", "next_site_eV": 1.18, "neighbours_there_Å": "O 1.95, O 2.10, O 2.14, O 2.21, O 2.29, Ta 2.66", "guest_moves_Å": 1.6, "film's_largest_move_Å": 1.7, "lesser_sites_passed": 4}, {"top_eV": 2.04, "neighbours_at_the_top_Å": "O 1.93, O 1.99, O 1.99, Ta 2.57, O 2.78, O 2.79", "next_site_eV": 0.55, "neighbours_there_Å": "O 2.11, O 2.11, O 2.15, O 2.19, O 2.19", "guest_moves_Å": 2.1, "film's_largest_move_Å": 0.8, "lesser_sites_passed": 2}, {"top_eV": 2.27, "top_is": "the highest point of a pull or a band, as no saddle converged", "neighbours_at_the_top_Å": "O 2.04, O 2.05, O 2.12, O 2.18, O 2.34, Ta 2.74", "next_site_eV": 1.7, "neighbours_there_Å": "O 1.94, O 2.12, O 2.14, O 2.15, O 2.15, Ta 2.64", "guest_moves_Å": 1.7, "film's_largest_move_Å": 1.5}], "film's_bonds_changed_at_the_end": {"broken": {"Ta–O": 4}, "made": {"Ta–O": 7}}, "lasting_change_in_the_film_eV": -0.81}}}, "doubts": ["Some of these results are doubtful; see the notes after them."], "notes_on_the_results": {"doubts": ["In the single step over the highest top in cell 2, one of the film's atoms moves 1.4 Å, and the guest only 0.4 Å. That may be what frees the guest, or a lower chain may avoid it."]}, "run_times": ["further relaxations at one charge, in r²SCAN at the searches' cutoff, in our DFT code, 3 runs (106 atoms): 110 to 123 s each on one H100.", "a stretch of the search for hops, in r²SCAN at the searches' cutoff, in our DFT code, 11 runs (106 atoms): 388 to 1,547 s each on one H100.", "searches for saddles and their ends with a learned potential, and not DFT, 8 runs (106 atoms): 312 to 838 s each on one shared H100.", "saddles from proposed paths, in r²SCAN at the searches' cutoff, in our DFT code, 3 runs (106 atoms): 189 to 276 s each on one H100.", "relaxations of the film with the guest taken out, in r²SCAN at the searches' cutoff, in our DFT code, 4 runs (105 atoms): 140 to 844 s each on 4 vCPUs (AMD EPYC 9755).", "single points in r²SCAN, with the search for lower states, in our DFT code, 13 runs (105 to 106 atoms): 87 to 2,820 s each on 8 vCPUs (AMD EPYC 9755).", "bands that could complete a lower chain, in r²SCAN at the searches' cutoff, in our DFT code, 3 runs (106 atoms): 34 to 82 s each on one H100.", "single points in r²SCAN, then r²SCAN+rVV10, then PBEsol, with the search for lower states, in our DFT code, 9 runs (106 atoms): 522 to 1,166 s each on 8 vCPUs (AMD EPYC 9755).", "single points in HSE06, then DD-PBE0, with the search for lower states, in our DFT code, 9 runs (106 atoms): 45 to 100 s each on one H100."]}